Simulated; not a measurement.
{"formula": "NbRuPtZn", "space_group": "I-4m2", "property": "relaxed structure and formation energy", "method": {"name": "r²SCAN", "program": "dft", "known_error": "On alloys and other crystals with few anions or none in our tests, it missed measured formation enthalpies by 0.05 eV per atom and volumes by 1.5% on average. Its competing phases and elements may have used any of our builds. Put on one zero, their energies agreed within 0.13 meV per atom in nine of ten, but about one magnetic run in fifty ended in another state."}, "notes": ["A learned potential took the relaxation's first steps, and DFT finished it. No distortion of lower symmetry was looked for, except any that an order of spins or orbitals brings, so the crystal may be unstable against one.", "The values with spin–orbit coupling rest on a further run, with no atom moved. All the others leave it out.", "The hull is built from a list of measured and predicted phases of these elements, in the same method. Most of those were relaxed by a learned potential and then loosely by DFT, which in a few left the potential's cell as it was.", "In our tests the cohesive energies of 22 transition metals missed by 0.4 eV per atom on average, and a compound carries its elements' errors in proportion.", "The states at the Fermi level are averaged over about 0.1 eV.", "The formation energy is relative to bcc Nb, hcp Ru, fcc Pt and hcp Zn.", "Our list of phases has no other structure of this formula, so none was compared."], "structure": {"cell": {"a": 4.075, "c": 7.193}, "sites": [["Nb", "2a", 0, 0, 0], ["Ru", "2c", 0, 0.5, 0.25], ["Pt", "2d", 0, 0.5, 0.75], ["Zn", "2b", 0, 0, 0.5]], "relaxed_in": "r²SCAN", "before_relaxation": {"source": "a calculated one from the Alexandria database", "space_group": "I-4m2", "cell": {"a": 4.077, "c": 7.373}, "sites": [["Nb", "2a", 0, 0, 0], ["Ru", "2c", 0, 0.5, 0.25], ["Pt", "2d", 0, 0.5, 0.75], ["Zn", "2b", 0, 0, 0.5]]}}, "values": {"formation_energy_eV_per_atom": -0.505, "energy_above_hull_meV_per_atom": 12, "cohesive_energy_eV_per_atom": 5.48, "band_gap_eV": 0.0, "states_at_fermi_level_per_eV_per_atom": 0.34, "unenhanced_sommerfeld_coefficient_mJ_per_K2_per_mol_of_atoms": 0.81, "density_g_per_cm3": 12.64, "volume_Å3_per_atom": 14.93, "magnetic_order": "none", "formation_energy_with_spin_orbit_eV_per_atom": -0.499, "band_gap_with_spin_orbit_eV": 0.0, "states_at_fermi_level_with_spin_orbit_per_eV_per_atom": 0.35, "dimensions_of_bonding": 3, "is_polar": false, "nearest_neighbours_Å": {"Nb–Pt": 2.72, "Nb–Ru": 2.72, "Ru–Zn": 2.72}, "neighbours": {"Nb": "4 Ru at 2.72 Å, 4 Pt at 2.72 Å and 4 Zn at 2.88 Å [cuboctahedron]", "Ru": "4 Nb at 2.72 Å, 4 Zn at 2.72 Å and 4 Pt at 2.88 Å [cuboctahedron]", "Pt": "4 Nb at 2.72 Å, 4 Zn at 2.72 Å and 4 Ru at 2.88 Å [cuboctahedron]", "Zn": "4 Ru at 2.72 Å, 4 Pt at 2.72 Å and 4 Nb at 2.88 Å [cuboctahedron]"}, "lowest_mixture_of_other_formulas": [{"formula": "NbPt2Zn", "space_group": "P4/mmm", "share_of_atoms": 0.5, "formation_energy_eV_per_atom": -0.706, "structure_is_from": "OQMD"}, {"formula": "NbRu2Zn", "space_group": "Fm-3m", "share_of_atoms": 0.5, "formation_energy_eV_per_atom": -0.327, "structure_is_from": "the Materials Project"}], "energy_above_that_mixture_meV_per_atom": 12}, "notes_on_the_results": {"notes": ["No lower state came from starting with parallel or opposed spins."]}, "run_times": {"relaxation_and_ground_state": ["The learned potential PET-MAD, first guess at the structure, which DFT may not use (4 atoms): 10 s on 4 vCPUs (Intel Xeon).", "r²SCAN single point, 8 runs: from 6 s (4 atoms, 576 k-points, light settings) to 34 s (8 atoms, 288 k-points, spin-polarised, light settings) on 4 vCPUs (AMD EPYC), summing to 2.0 min.", "r²SCAN relaxation (4 atoms, 9×9×9 k-mesh, 5 steps): 17 s on 4 vCPUs (AMD EPYC).", "r²SCAN relaxation (4 atoms, 3,456 k-points, 4 steps): 12 s on 16 vCPUs (AMD EPYC).", "r²SCAN single point with band energies (4 atoms, 800 k-points, bands at 301 k-points): 17 s on 4 vCPUs (AMD EPYC).", "r²SCAN single point with density of states (4 atoms, 14×14×14 k-mesh): 20 s on 4 vCPUs (AMD EPYC).", "r²SCAN+SOC single point with density of states (4 atoms, 14×14×14 k-mesh): 21 s on 16 vCPUs (AMD EPYC).", "Together these used 21 vCPU-minutes."]}}